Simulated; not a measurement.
{"formula": "Sc5Ni2Cu", "space_group": "I4/mcm", "property": "orbital make-up of the electronic states", "method": {"name": "r²SCAN, with Löwdin's projections of the states", "program": "our DFT code", "known_error": "In our tests on 61 crystals, our DFT code and VASP agreed within 0.05 eV on a centre and 1 point on a share nine times in ten, but another choice of orbitals often changes a share by 10 to 60% of itself, and typically moves a centre by 0.1 eV, or by 0.3 for an early metal's d and 0.7 for a metal's p."}, "notes": ["Our DFT code projects the states on free atoms' orbitals, made orthogonal by Löwdin's method, and our own script averages over energy, so counts and shares are approximate.", "A shell's centre is the mean energy of the middle 80% of its filled states, over all its element's atoms, and its marks are the means around their 10% and 90% points. Its count includes its share of the bonds, so a formally empty shell has one too.", "Energies are from the Fermi level, and states are counted down to −12 eV, or −17 for Sc 3d. A shell may have gaps between its marks, so its centre is a mean and needn't be a level. Weight in a distant band can pull a mark far out, and the centre too.", "Densities of states are of both spins, and are converged to about 5%, except beside narrow peaks and in dips. Those at the Fermi level are averaged over about 0.1 eV, so beside a steep edge they take in its tail.", "The rest of the states lies in shells that aren't named, such as most elements' outer s, or in no orbital, as between the atoms. Most metals' empty p shells aren't projected on, so their neighbours' counts and shares take in part of that weight.", "The d shell of Sc is wide enough to take in part of the neighbours' states, so its weight in the filled states and at the Fermi level can be too high."], "caution": "The crystal's structure or ground state is in some doubt; see the notes after the results.", "values": {"filled_shells": {"Sc 3d": {"electrons_per_atom": 1.9, "centre_eV": -1.63, "lower_mark_eV": -3.5, "upper_mark_eV": -0.2}, "Ni 3d": {"electrons_per_atom": 8.9, "centre_eV": -2.3, "lower_mark_eV": -3.0, "upper_mark_eV": -1.6}, "Cu 3d": {"electrons_per_atom": 9.7, "centre_eV": -3.21, "lower_mark_eV": -3.4, "upper_mark_eV": -2.7}}, "states_at_the_fermi_level_per_eV_per_atom": 0.9, "mean_states_per_eV_per_atom_in_ranges_from_the_fermi_level": {"−1.5 to 0 eV": 0.68, "−0.3 to 0 eV": 0.92, "0 to 0.3 eV": 1.12, "0 to 1.5 eV": 1.3}, "shares_at_the_fermi_level_percent": {"Sc 3d": 71, "Ni 3d": 8, "Cu 3d": 1, "the rest": 19}, "states_at_the_fermi_level_per_eV_per_atom_of_its_element": {"Sc 3d": 1.03, "Ni 3d": 0.3, "Cu 3d": 0.091}}, "structure": {"cell": {"a": 7.114, "c": 11.722}, "sites": [["Sc", "4c", 0, 0, 0], ["Sc", "16l", 0.1608, 0.6608, 0.1414], ["Ni", "8h", 0.3704, 0.8704, 0], ["Cu", "4a", 0, 0, 0.25]], "relaxed_in": "r²SCAN", "starting_structure": "a calculated one from the Alexandria database"}, "ground_state": {"method": "r²SCAN", "program": "our DFT code", "energy_above_hull_meV_per_atom": 34, "magnetic_order": "ferromagnetic", "kind_of_order_is_decided_in_this_method": false}, "notes_on_the_results": {"notes": ["Within 1.5 eV of the Fermi level the density of states, per eV and atom and averaged over about 0.1 eV, is highest (1.94) at +1.15 eV. Within 1.5 eV of the Fermi level it is lowest (0.46) at −0.90 eV.", "The remaining notes are on the crystal's structure and ground state.", "The magnetic order is undecided, since the lowest states are too close to rank with confidence. DFT often gives a metal weak moments that the real one lacks, so this one's may not be real."]}, "run_times": {"this_property": ["Our DFT code, r²SCAN single point with density of states (16 atoms, 6×6×6 k-mesh, 11×11×11 k-mesh for the density of states, spin-polarised): 1.9 min on 16 vCPUs (AMD EPYC)."]}}